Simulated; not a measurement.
{"series": "Short-range repulsion between Nb and another atom", "what_changes": "the other atom's element", "about": "These values are gathered from the members' own records, and the series may have further members that aren't given here. A pair of members is compared in the methods that have both. The methods disagree on it if two put it in opposite orders, each by more than any stated margin, and it's otherwise too close to tell if one is within that margin. Signs are counted likewise. A percentage is null where the mean size is within the margin. Agreement between methods doesn't show that they're right.", "quantities": [{"quantity": "the closest approach at 10 eV, in Å", "methods_and_checks": [{"for": ["H", "He", "Li", "Be", "B", "C", "N", "O", "F", "Ne", "Na", "Mg", "Al", "Si", "P", "S", "Cl", "Ar", "K", "Ca", "Sc", "Ti", "V", "Cr", "Mn", "Fe", "Co", "Ni", "Cu", "Zn", "Ga", "Ge", "As", "Se", "Br", "Kr", "Rb", "Sr", "Y", "Zr", "Nb", "Mo", "Ru", "Rh", "Pd", "Ag", "Cd", "In", "Sn", "Sb", "Te", "I", "Xe", "Cs", "Ba", "La", "Lu", "Hf", "Ta", "W", "Re", "Os", "Ir", "Pt", "Au", "Hg", "Tl", "Bi"], "about": "All-electron calculations in PySCF, spin-unrestricted, with scalar relativity (spin-free X2C), Gaussian nuclei, density fitting and no spin–orbit coupling. The basis is Dyall's uncontracted all-electron triple-zeta one, to which we added even-tempered diffuse functions, and d and f functions in its gaps. It has no counterpoise correction. Of the functionals, r²SCAN is the main one, and only ωB97M-V has a term for dispersion. At each distance r²SCAN searched the spins and the numbers of filled σ, π, δ and φ orbitals, in the like double-zeta basis, with real orbitals and the symmetry C2v. It moved one electron at a time, tried the neighbouring distances' configurations and orbitals, and tried opposite spins on the two atoms. The other methods ranked up to twelve of its configurations within 2 eV of its lowest, in that basis. Its own lowest few and each of theirs were then run in the triple-zeta basis, where each method gives its lowest. They all start from r²SCAN's orbitals, so they can miss a state that it puts higher or lacks, as where Hartree–Fock would part the two spins further, or slide into another of the same symmetry. No solution's stability was tested, so one may be a saddle point, and too high. For each free atom, up to eight within 2 eV were run in every method. A d-block atom was also run from every high-spin filling of its s and d orbitals, and of their hybrids. Under about 100 eV, Hartree–Fock then made a like search of its own for the pair, and gives the lower of its two results. MP2 and CCSD(T) weren't run on that search's states. The turning point of a head-on collision with that energy in the centre-of-mass frame, by interpolating each method's energies. MP2 and CCSD(T) freeze the inner shells of heavy pairs. Hartree–Fock has no correlation, so it's also tallied apart. Pairs of noble gases missed our check against 26 curves of 14 pairs, which were fitted to the scattering of fast beams between 1954 and 1974, and mostly come from one review (Leonas, Sov. Phys. Usp. 15, 266 (1973)). At the middles of those curves, from 0.4 to 78 eV, r²SCAN's closest approach is off by a mean 5.4% (the mark was 5%, the signed mean is +3.7% and the worst 13%), CCSD(T)'s by 5.4% and the ZBL formula's by 9.7%. In its changes between pairs, of a mean 0.61 Å, r²SCAN is off by 21% (the mark was a third), with the right sign in 219 of the 222 over 0.1 Å. Other pairs are unchecked."}, {"for": ["Tc"], "about": "All-electron calculations in PySCF, spin-unrestricted, with scalar relativity (spin-free X2C), Gaussian nuclei, density fitting and no spin–orbit coupling. The basis is Dyall's uncontracted all-electron triple-zeta one, to which we added even-tempered diffuse functions, and d and f functions in its gaps. It has no counterpoise correction. Of the functionals, r²SCAN is the main one, and only ωB97M-V has a term for dispersion. At each distance r²SCAN searched the spins and the numbers of filled σ, π, δ and φ orbitals, in the like double-zeta basis, with real orbitals and the symmetry C2v. It moved one electron at a time, tried the neighbouring distances' configurations and orbitals, and tried opposite spins on the two atoms. The other methods ranked up to twelve of its configurations within 2 eV of its lowest, in that basis. Its own lowest few and each of theirs were then run in the triple-zeta basis, where each method gives its lowest. They all start from r²SCAN's orbitals, so they can miss a state that it puts higher or lacks, as where Hartree–Fock would part the two spins further, or slide into another of the same symmetry. No solution's stability was tested, so one may be a saddle point, and too high. For each free atom, up to eight within 2 eV were run in every method. A d-block atom was also run from every high-spin filling of its s and d orbitals, and of their hybrids. Under about 100 eV, Hartree–Fock then made a like search of its own for the pair, and gives the lower of its two results. MP2 and CCSD(T) weren't run on that search's states. Since r²SCAN doesn't keep Tc's d⁵s², every method, with MP2 and CCSD(T), was also run under about 15 eV from the free atoms' Hartree–Fock orbitals, with Tc in that state and any spins opposed, and gives its lowest result. The turning point of a head-on collision with that energy in the centre-of-mass frame, by interpolating each method's energies. MP2 and CCSD(T) freeze the inner shells of heavy pairs. Hartree–Fock has no correlation, so it's also tallied apart. Pairs of noble gases missed our check against 26 curves of 14 pairs, which were fitted to the scattering of fast beams between 1954 and 1974, and mostly come from one review (Leonas, Sov. Phys. Usp. 15, 266 (1973)). At the middles of those curves, from 0.4 to 78 eV, r²SCAN's closest approach is off by a mean 5.4% (the mark was 5%, the signed mean is +3.7% and the worst 13%), CCSD(T)'s by 5.4% and the ZBL formula's by 9.7%. In its changes between pairs, of a mean 0.61 Å, r²SCAN is off by 21% (the mark was a third), with the right sign in 219 of the 222 over 0.1 Å. Other pairs are unchecked."}], "members": [{"member": "H", "r²SCAN": 0.949, "LDA": 0.94, "PBE0": 0.949, "ωB97M-V": 0.949, "Hartree–Fock": 0.977, "MP2": 0.949, "CCSD(T)": 0.948}, {"member": "He", "r²SCAN": 1.154, "LDA": 1.135, "PBE0": 1.152, "ωB97M-V": 1.156, "Hartree–Fock": 1.176, "MP2": 1.153, "CCSD(T)": 1.155}, {"member": "Li", "r²SCAN": 1.254, "LDA": 1.201, "PBE0": 1.24, "ωB97M-V": 1.225, "Hartree–Fock": 1.304, "MP2": 1.231, "CCSD(T)": 1.226}, {"member": "Be", "r²SCAN": 1.267, "LDA": 1.227, "PBE0": 1.265, "ωB97M-V": 1.261, "Hartree–Fock": 1.344, "MP2": 1.268, "CCSD(T)": 1.268}, {"member": "B", "r²SCAN": 1.211, "LDA": 1.187, "PBE0": 1.21, "ωB97M-V": 1.207, "Hartree–Fock": 1.265, "MP2": 1.207, "CCSD(T)": 1.214}, {"member": "C", "r²SCAN": 1.161, "LDA": 1.138, "PBE0": 1.157, "ωB97M-V": 1.153, "Hartree–Fock": 1.205, "MP2": 1.154, "CCSD(T)": 1.161}, {"member": "N", "r²SCAN": 1.152, "LDA": 1.131, "PBE0": 1.148, "ωB97M-V": 1.146, "Hartree–Fock": 1.192, "MP2": 1.146, "CCSD(T)": 1.151}, {"member": "O", "r²SCAN": 1.156, "LDA": 1.134, "PBE0": 1.153, "ωB97M-V": 1.154, "Hartree–Fock": 1.191, "MP2": 1.15, "CCSD(T)": 1.156}, {"member": "F", "r²SCAN": 1.239, "LDA": 1.21, "PBE0": 1.235, "ωB97M-V": 1.231, "Hartree–Fock": 1.273, "MP2": 1.228, "CCSD(T)": 1.231}, {"member": "Ne", "r²SCAN": 1.464, "LDA": 1.438, "PBE0": 1.463, "ωB97M-V": 1.459, "Hartree–Fock": 1.488, "MP2": 1.463, "CCSD(T)": 1.459}, {"member": "Na", "r²SCAN": 1.536, "LDA": 1.506, "PBE0": 1.535, "ωB97M-V": 1.53, "Hartree–Fock": 1.574, "MP2": 1.536, "CCSD(T)": 1.528}, {"member": "Mg", "r²SCAN": 1.596, "LDA": 1.568, "PBE0": 1.6, "ωB97M-V": 1.598, "Hartree–Fock": 1.637, "MP2": 1.598, "CCSD(T)": 1.596}, {"member": "Al", "r²SCAN": 1.542, "LDA": 1.512, "PBE0": 1.544, "ωB97M-V": 1.539, "Hartree–Fock": 1.619, "MP2": 1.54, "CCSD(T)": 1.542}, {"member": "Si", "r²SCAN": 1.499, "LDA": 1.471, "PBE0": 1.5, "ωB97M-V": 1.497, "Hartree–Fock": 1.563, "MP2": 1.491, "CCSD(T)": 1.506}, {"member": "P", "r²SCAN": 1.49, "LDA": 1.459, "PBE0": 1.487, "ωB97M-V": 1.482, "Hartree–Fock": 1.558, "MP2": 1.48, "CCSD(T)": 1.487}, {"member": "S", "r²SCAN": 1.471, "LDA": 1.443, "PBE0": 1.47, "ωB97M-V": 1.471, "Hartree–Fock": 1.531, "MP2": 1.464, "CCSD(T)": 1.473}, {"member": "Cl", "r²SCAN": 1.514, "LDA": 1.479, "PBE0": 1.511, "ωB97M-V": 1.509, "Hartree–Fock": 1.573, "MP2": 1.504, "CCSD(T)": 1.51}, {"member": "Ar", "r²SCAN": 1.658, "LDA": 1.622, "PBE0": 1.658, "ωB97M-V": 1.663, "Hartree–Fock": 1.719, "MP2": 1.657, "CCSD(T)": 1.665}, {"member": "K", "r²SCAN": 1.643, "LDA": 1.599, "PBE0": 1.641, "ωB97M-V": 1.643, "Hartree–Fock": 1.735, "MP2": 1.641, "CCSD(T)": 1.65}, {"member": "Ca", "r²SCAN": 1.582, "LDA": 1.539, "PBE0": 1.586, "ωB97M-V": 1.595, "Hartree–Fock": 1.699, "MP2": 1.584, "CCSD(T)": 1.605}, {"member": "Sc", "r²SCAN": 1.475, "LDA": 1.436, "PBE0": 1.478, "ωB97M-V": 1.484, "Hartree–Fock": 1.606, "MP2": 1.457, "CCSD(T)": 1.487}, {"member": "Ti", "r²SCAN": 1.416, "LDA": 1.373, "PBE0": 1.416, "ωB97M-V": 1.423, "Hartree–Fock": 1.554, "MP2": 1.375, "CCSD(T)": 1.417}, {"member": "V", "r²SCAN": 1.376, "LDA": 1.333, "PBE0": 1.378, "ωB97M-V": 1.378, "Hartree–Fock": 1.537, "MP2": 1.313, "CCSD(T)": 1.368}, {"member": "Cr", "r²SCAN": 1.363, "LDA": 1.32, "PBE0": 1.368, "ωB97M-V": 1.368, "Hartree–Fock": 1.547, "MP2": 1.292, "CCSD(T)": 1.353}, {"member": "Mn", "r²SCAN": 1.351, "LDA": 1.307, "PBE0": 1.364, "ωB97M-V": 1.368, "Hartree–Fock": 1.575, "MP2": 1.281, "CCSD(T)": 1.354}, {"member": "Fe", "r²SCAN": 1.355, "LDA": 1.313, "PBE0": 1.367, "ωB97M-V": 1.371, "Hartree–Fock": 1.567, "MP2": 1.283, "CCSD(T)": 1.359}, {"member": "Co", "r²SCAN": 1.378, "LDA": 1.337, "PBE0": 1.387, "ωB97M-V": 1.393, "Hartree–Fock": 1.599, "MP2": 1.322, "CCSD(T)": 1.38}, {"member": "Ni", "r²SCAN": 1.422, "LDA": 1.384, "PBE0": 1.43, "ωB97M-V": 1.432, "Hartree–Fock": 1.614, "MP2": 1.377, "CCSD(T)": 1.421}, {"member": "Cu", "r²SCAN": 1.5, "LDA": 1.471, "PBE0": 1.511, "ωB97M-V": 1.511, "Hartree–Fock": 1.601, "MP2": 1.498, "CCSD(T)": 1.508}, {"member": "Zn", "r²SCAN": 1.612, "LDA": 1.586, "PBE0": 1.623, "ωB97M-V": 1.627, "Hartree–Fock": 1.683, "MP2": 1.618, "CCSD(T)": 1.625}, {"member": "Ga", "r²SCAN": 1.602, "LDA": 1.571, "PBE0": 1.609, "ωB97M-V": 1.608, "Hartree–Fock": 1.682, "MP2": 1.597, "CCSD(T)": 1.604}, {"member": "Ge", "r²SCAN": 1.585, "LDA": 1.556, "PBE0": 1.589, "ωB97M-V": 1.59, "Hartree–Fock": 1.655, "MP2": 1.578, "CCSD(T)": 1.587}, {"member": "As", "r²SCAN": 1.593, "LDA": 1.559, "PBE0": 1.592, "ωB97M-V": 1.592, "Hartree–Fock": 1.667, "MP2": 1.582, "CCSD(T)": 1.591}, {"member": "Se", "r²SCAN": 1.584, "LDA": 1.555, "PBE0": 1.584, "ωB97M-V": 1.588, "Hartree–Fock": 1.648, "MP2": 1.572, "CCSD(T)": 1.584}, {"member": "Br", "r²SCAN": 1.633, "LDA": 1.598, "PBE0": 1.631, "ωB97M-V": 1.63, "Hartree–Fock": 1.69, "MP2": 1.618, "CCSD(T)": 1.627}, {"member": "Kr", "r²SCAN": 1.766, "LDA": 1.73, "PBE0": 1.764, "ωB97M-V": 1.771, "Hartree–Fock": 1.824, "MP2": 1.758, "CCSD(T)": 1.771}, {"member": "Rb", "r²SCAN": 1.75, "LDA": 1.709, "PBE0": 1.746, "ωB97M-V": 1.748, "Hartree–Fock": 1.834, "MP2": 1.74, "CCSD(T)": 1.751}, {"member": "Sr", "r²SCAN": 1.707, "LDA": 1.666, "PBE0": 1.705, "ωB97M-V": 1.712, "Hartree–Fock": 1.803, "MP2": 1.696, "CCSD(T)": 1.717}, {"member": "Y", "r²SCAN": 1.605, "LDA": 1.568, "PBE0": 1.602, "ωB97M-V": 1.607, "Hartree–Fock": 1.707, "MP2": 1.583, "CCSD(T)": 1.609}, {"member": "Zr", "r²SCAN": 1.541, "LDA": 1.502, "PBE0": 1.534, "ωB97M-V": 1.539, "Hartree–Fock": 1.633, "MP2": 1.507, "CCSD(T)": 1.537}, {"member": "Nb", "r²SCAN": 1.494, "LDA": 1.456, "PBE0": 1.49, "ωB97M-V": 1.489, "Hartree–Fock": 1.603, "MP2": 1.45, "CCSD(T)": 1.483}, {"member": "Mo", "r²SCAN": 1.475, "LDA": 1.437, "PBE0": 1.472, "ωB97M-V": 1.472, "Hartree–Fock": 1.598, "MP2": 1.434, "CCSD(T)": 1.465}, {"member": "Tc", "r²SCAN": 1.452, "LDA": 1.417, "PBE0": 1.45, "ωB97M-V": 1.453, "Hartree–Fock": 1.561, "MP2": 1.419, "CCSD(T)": 1.447}, {"member": "Ru", "r²SCAN": 1.465, "LDA": 1.43, "PBE0": 1.466, "ωB97M-V": 1.465, "Hartree–Fock": 1.555, "MP2": 1.426, "CCSD(T)": 1.457}, {"member": "Rh", "r²SCAN": 1.495, "LDA": 1.46, "PBE0": 1.495, "ωB97M-V": 1.496, "Hartree–Fock": 1.573, "MP2": 1.464, "CCSD(T)": 1.489}, {"member": "Pd", "r²SCAN": 1.56, "LDA": 1.53, "PBE0": 1.565, "ωB97M-V": 1.573, "Hartree–Fock": 1.636, "MP2": 1.541, "CCSD(T)": 1.557}, {"member": "Ag", "r²SCAN": 1.677, "LDA": 1.64, "PBE0": 1.684, "ωB97M-V": 1.686, "Hartree–Fock": 1.767, "MP2": 1.664, "CCSD(T)": 1.678}, {"member": "Cd", "r²SCAN": 1.768, "LDA": 1.735, "PBE0": 1.774, "ωB97M-V": 1.78, "Hartree–Fock": 1.84, "MP2": 1.765, "CCSD(T)": 1.776}, {"member": "In", "r²SCAN": 1.772, "LDA": 1.732, "PBE0": 1.776, "ωB97M-V": 1.776, "Hartree–Fock": 1.836, "MP2": 1.772, "CCSD(T)": 1.772}, {"member": "Sn", "r²SCAN": 1.753, "LDA": 1.716, "PBE0": 1.755, "ωB97M-V": 1.758, "Hartree–Fock": 1.831, "MP2": 1.75, "CCSD(T)": 1.754}, {"member": "Sb", "r²SCAN": 1.757, "LDA": 1.722, "PBE0": 1.758, "ωB97M-V": 1.762, "Hartree–Fock": 1.838, "MP2": 1.747, "CCSD(T)": 1.759}, {"member": "Te", "r²SCAN": 1.748, "LDA": 1.714, "PBE0": 1.747, "ωB97M-V": 1.752, "Hartree–Fock": 1.819, "MP2": 1.732, "CCSD(T)": 1.746}, {"member": "I", "r²SCAN": 1.788, "LDA": 1.748, "PBE0": 1.784, "ωB97M-V": 1.783, "Hartree–Fock": 1.847, "MP2": 1.767, "CCSD(T)": 1.779}, {"member": "Xe", "r²SCAN": 1.886, "LDA": 1.85, "PBE0": 1.883, "ωB97M-V": 1.892, "Hartree–Fock": 1.951, "MP2": 1.874, "CCSD(T)": 1.889}, {"member": "Cs", "r²SCAN": 1.845, "LDA": 1.805, "PBE0": 1.841, "ωB97M-V": 1.843, "Hartree–Fock": 1.933, "MP2": 1.833, "CCSD(T)": 1.847}, {"member": "Ba", "r²SCAN": 1.772, "LDA": 1.737, "PBE0": 1.773, "ωB97M-V": 1.78, "Hartree–Fock": 1.878, "MP2": 1.768, "CCSD(T)": 1.788}, {"member": "La", "r²SCAN": 1.664, "LDA": 1.628, "PBE0": 1.664, "ωB97M-V": 1.664, "Hartree–Fock": 1.781, "MP2": 1.654, "CCSD(T)": 1.678}, {"member": "Lu", "r²SCAN": 1.608, "LDA": 1.572, "PBE0": 1.615, "ωB97M-V": 1.619, "Hartree–Fock": 1.725, "MP2": 1.58, "CCSD(T)": 1.615}, {"member": "Hf", "r²SCAN": 1.57, "LDA": 1.534, "PBE0": 1.572, "ωB97M-V": 1.578, "Hartree–Fock": 1.664, "MP2": 1.532, "CCSD(T)": 1.57}, {"member": "Ta", "r²SCAN": 1.532, "LDA": 1.496, "PBE0": 1.532, "ωB97M-V": 1.539, "Hartree–Fock": 1.633, "MP2": 1.484, "CCSD(T)": 1.527}, {"member": "W", "r²SCAN": 1.514, "LDA": 1.476, "PBE0": 1.513, "ωB97M-V": 1.513, "Hartree–Fock": 1.632, "MP2": 1.469, "CCSD(T)": 1.502}, {"member": "Re", "r²SCAN": 1.503, "LDA": 1.469, "PBE0": 1.505, "ωB97M-V": 1.512, "Hartree–Fock": 1.618, "MP2": 1.472, "CCSD(T)": 1.5}, {"member": "Os", "r²SCAN": 1.506, "LDA": 1.473, "PBE0": 1.507, "ωB97M-V": 1.512, "Hartree–Fock": 1.606, "MP2": 1.466, "CCSD(T)": 1.499}, {"member": "Ir", "r²SCAN": 1.529, "LDA": 1.499, "PBE0": 1.531, "ωB97M-V": 1.535, "Hartree–Fock": 1.614, "MP2": 1.499, "CCSD(T)": 1.525}, {"member": "Pt", "r²SCAN": 1.576, "LDA": 1.547, "PBE0": 1.579, "ωB97M-V": 1.584, "Hartree–Fock": 1.65, "MP2": 1.557, "CCSD(T)": 1.576}, {"member": "Au", "r²SCAN": 1.679, "LDA": 1.648, "PBE0": 1.687, "ωB97M-V": 1.694, "Hartree–Fock": 1.764, "MP2": 1.669, "CCSD(T)": 1.687}, {"member": "Hg", "r²SCAN": 1.801, "LDA": 1.768, "PBE0": 1.807, "ωB97M-V": 1.813, "Hartree–Fock": 1.874, "MP2": 1.797, "CCSD(T)": 1.813}, {"member": "Tl", "r²SCAN": 1.818, "LDA": 1.781, "PBE0": 1.821, "ωB97M-V": 1.825, "Hartree–Fock": 1.881, "MP2": 1.815, "CCSD(T)": 1.823}, {"member": "Bi", "r²SCAN": 1.818, "LDA": 1.779, "PBE0": 1.816, "ωB97M-V": 1.821, "Hartree–Fock": 1.901, "MP2": 1.806, "CCSD(T)": 1.816}], "agreement": {"margin": 0.005, "all methods but Hartree–Fock": {"on_each_member's_sign": {"agree": 69, "disagree": 0}, "on_each_pair's_order": {"agree": 2225, "disagree": 35, "too_close_to_tell": 86}}, "all methods": {"on_each_member's_sign": {"agree": 69, "disagree": 0}, "on_each_pair's_order": {"agree": 2095, "disagree": 143, "too_close_to_tell": 108}}, "LDA against r²SCAN": {"on_each_member's_sign": {"agree": 69, "disagree": 0}, "on_each_pair's_order": {"agree": 2282, "disagree": 2, "too_close_to_tell": 62}, "mean_difference": -0.0343, "mean_absolute_difference_as_percent_of_the_mean_size": 2.2, "mean_absolute_difference_in_changes_between_members_as_percent_of_their_mean_size": 3.5}, "PBE0 against r²SCAN": {"on_each_member's_sign": {"agree": 69, "disagree": 0}, "on_each_pair's_order": {"agree": 2289, "disagree": 0, "too_close_to_tell": 57}, "mean_difference": 0.000971, "mean_absolute_difference_as_percent_of_the_mean_size": 0.2, "mean_absolute_difference_in_changes_between_members_as_percent_of_their_mean_size": 2.4}, "ωB97M-V against r²SCAN": {"on_each_member's_sign": {"agree": 69, "disagree": 0}, "on_each_pair's_order": {"agree": 2275, "disagree": 1, "too_close_to_tell": 70}, "mean_difference": 0.0029, "mean_absolute_difference_as_percent_of_the_mean_size": 0.4, "mean_absolute_difference_in_changes_between_members_as_percent_of_their_mean_size": 3.8}, "MP2 against r²SCAN": {"on_each_member's_sign": {"agree": 69, "disagree": 0}, "on_each_pair's_order": {"agree": 2249, "disagree": 20, "too_close_to_tell": 77}, "mean_difference": -0.0186, "mean_absolute_difference_as_percent_of_the_mean_size": 1.2, "mean_absolute_difference_in_changes_between_members_as_percent_of_their_mean_size": 9.6}, "CCSD(T) against r²SCAN": {"on_each_member's_sign": {"agree": 69, "disagree": 0}, "on_each_pair's_order": {"agree": 2277, "disagree": 7, "too_close_to_tell": 62}, "mean_difference": 0.000304, "mean_absolute_difference_as_percent_of_the_mean_size": 0.4, "mean_absolute_difference_in_changes_between_members_as_percent_of_their_mean_size": 3.8}, "Hartree–Fock against r²SCAN": {"on_each_member's_sign": {"agree": 69, "disagree": 0}, "on_each_pair's_order": {"agree": 2154, "disagree": 98, "too_close_to_tell": 94}, "mean_difference": 0.0881, "mean_absolute_difference_as_percent_of_the_mean_size": 5.7, "mean_absolute_difference_in_changes_between_members_as_percent_of_their_mean_size": 21.0}}}, {"quantity": "the closest approach at 100 eV, in Å", "methods_and_checks": [{"for": ["H", "He", "Li", "Be", "B", "C", "N", "O", "F", "Ne", "Na", "Mg", "Al", "Si", "P", "S", "Cl", "Ar", "K", "Ca", "Sc", "Ti", "V", "Cr", "Mn", "Fe", "Co", "Ni", "Cu", "Zn", "Ga", "Ge", "As", "Se", "Br", "Kr", "Rb", "Sr", "Y", "Zr", "Nb", "Mo", "Ru", "Rh", "Pd", "Ag", "Cd", "In", "Sn", "Sb", "Te", "I", "Xe", "Cs", "Ba", "La", "Lu", "Hf", "Ta", "W", "Re", "Os", "Ir", "Pt", "Au", "Hg", "Tl", "Bi"], "about": "All-electron calculations in PySCF, spin-unrestricted, with scalar relativity (spin-free X2C), Gaussian nuclei, density fitting and no spin–orbit coupling. The basis is Dyall's uncontracted all-electron triple-zeta one, to which we added even-tempered diffuse functions, and d and f functions in its gaps. It has no counterpoise correction. Of the functionals, r²SCAN is the main one, and only ωB97M-V has a term for dispersion. At each distance r²SCAN searched the spins and the numbers of filled σ, π, δ and φ orbitals, in the like double-zeta basis, with real orbitals and the symmetry C2v. It moved one electron at a time, tried the neighbouring distances' configurations and orbitals, and tried opposite spins on the two atoms. The other methods ranked up to twelve of its configurations within 2 eV of its lowest, in that basis. Its own lowest few and each of theirs were then run in the triple-zeta basis, where each method gives its lowest. They all start from r²SCAN's orbitals, so they can miss a state that it puts higher or lacks, as where Hartree–Fock would part the two spins further, or slide into another of the same symmetry. No solution's stability was tested, so one may be a saddle point, and too high. For each free atom, up to eight within 2 eV were run in every method. A d-block atom was also run from every high-spin filling of its s and d orbitals, and of their hybrids. Under about 100 eV, Hartree–Fock then made a like search of its own for the pair, and gives the lower of its two results. MP2 and CCSD(T) weren't run on that search's states. The turning point of a head-on collision with that energy in the centre-of-mass frame, by interpolating each method's energies. MP2 and CCSD(T) freeze the inner shells of heavy pairs. Hartree–Fock has no correlation, so it's also tallied apart. Pairs of noble gases missed our check against 26 curves of 14 pairs, which were fitted to the scattering of fast beams between 1954 and 1974, and mostly come from one review (Leonas, Sov. Phys. Usp. 15, 266 (1973)). At the middles of those curves, from 0.4 to 78 eV, r²SCAN's closest approach is off by a mean 5.4% (the mark was 5%, the signed mean is +3.7% and the worst 13%), CCSD(T)'s by 5.4% and the ZBL formula's by 9.7%. In its changes between pairs, of a mean 0.61 Å, r²SCAN is off by 21% (the mark was a third), with the right sign in 219 of the 222 over 0.1 Å. Other pairs are unchecked."}, {"for": ["Tc"], "about": "All-electron calculations in PySCF, spin-unrestricted, with scalar relativity (spin-free X2C), Gaussian nuclei, density fitting and no spin–orbit coupling. The basis is Dyall's uncontracted all-electron triple-zeta one, to which we added even-tempered diffuse functions, and d and f functions in its gaps. It has no counterpoise correction. Of the functionals, r²SCAN is the main one, and only ωB97M-V has a term for dispersion. At each distance r²SCAN searched the spins and the numbers of filled σ, π, δ and φ orbitals, in the like double-zeta basis, with real orbitals and the symmetry C2v. It moved one electron at a time, tried the neighbouring distances' configurations and orbitals, and tried opposite spins on the two atoms. The other methods ranked up to twelve of its configurations within 2 eV of its lowest, in that basis. Its own lowest few and each of theirs were then run in the triple-zeta basis, where each method gives its lowest. They all start from r²SCAN's orbitals, so they can miss a state that it puts higher or lacks, as where Hartree–Fock would part the two spins further, or slide into another of the same symmetry. No solution's stability was tested, so one may be a saddle point, and too high. For each free atom, up to eight within 2 eV were run in every method. A d-block atom was also run from every high-spin filling of its s and d orbitals, and of their hybrids. Under about 100 eV, Hartree–Fock then made a like search of its own for the pair, and gives the lower of its two results. MP2 and CCSD(T) weren't run on that search's states. Since r²SCAN doesn't keep Tc's d⁵s², every method, with MP2 and CCSD(T), was also run under about 15 eV from the free atoms' Hartree–Fock orbitals, with Tc in that state and any spins opposed, and gives its lowest result. The turning point of a head-on collision with that energy in the centre-of-mass frame, by interpolating each method's energies. MP2 and CCSD(T) freeze the inner shells of heavy pairs. Hartree–Fock has no correlation, so it's also tallied apart. Pairs of noble gases missed our check against 26 curves of 14 pairs, which were fitted to the scattering of fast beams between 1954 and 1974, and mostly come from one review (Leonas, Sov. Phys. Usp. 15, 266 (1973)). At the middles of those curves, from 0.4 to 78 eV, r²SCAN's closest approach is off by a mean 5.4% (the mark was 5%, the signed mean is +3.7% and the worst 13%), CCSD(T)'s by 5.4% and the ZBL formula's by 9.7%. In its changes between pairs, of a mean 0.61 Å, r²SCAN is off by 21% (the mark was a third), with the right sign in 219 of the 222 over 0.1 Å. Other pairs are unchecked."}], "members": [{"member": "H", "r²SCAN": 0.519, "LDA": 0.518, "PBE0": 0.519, "ωB97M-V": 0.519, "Hartree–Fock": 0.522, "MP2": 0.519, "CCSD(T)": 0.519}, {"member": "He", "r²SCAN": 0.641, "LDA": 0.637, "PBE0": 0.64, "ωB97M-V": 0.639, "Hartree–Fock": 0.643, "MP2": 0.639, "CCSD(T)": 0.639}, {"member": "Li", "r²SCAN": 0.714, "LDA": 0.708, "PBE0": 0.713, "ωB97M-V": 0.712, "Hartree–Fock": 0.721, "MP2": 0.712, "CCSD(T)": 0.712}, {"member": "Be", "r²SCAN": 0.766, "LDA": 0.76, "PBE0": 0.765, "ωB97M-V": 0.765, "Hartree–Fock": 0.773, "MP2": 0.765, "CCSD(T)": 0.766}, {"member": "B", "r²SCAN": 0.792, "LDA": 0.786, "PBE0": 0.792, "ωB97M-V": 0.792, "Hartree–Fock": 0.8, "MP2": 0.792, "CCSD(T)": 0.793}, {"member": "C", "r²SCAN": 0.809, "LDA": 0.803, "PBE0": 0.808, "ωB97M-V": 0.808, "Hartree–Fock": 0.815, "MP2": 0.809, "CCSD(T)": 0.81}, {"member": "N", "r²SCAN": 0.821, "LDA": 0.815, "PBE0": 0.82, "ωB97M-V": 0.82, "Hartree–Fock": 0.826, "MP2": 0.82, "CCSD(T)": 0.821}, {"member": "O", "r²SCAN": 0.829, "LDA": 0.824, "PBE0": 0.828, "ωB97M-V": 0.829, "Hartree–Fock": 0.834, "MP2": 0.828, "CCSD(T)": 0.829}, {"member": "F", "r²SCAN": 0.853, "LDA": 0.847, "PBE0": 0.852, "ωB97M-V": 0.852, "Hartree–Fock": 0.857, "MP2": 0.851, "CCSD(T)": 0.852}, {"member": "Ne", "r²SCAN": 0.904, "LDA": 0.898, "PBE0": 0.903, "ωB97M-V": 0.903, "Hartree–Fock": 0.908, "MP2": 0.903, "CCSD(T)": 0.903}, {"member": "Na", "r²SCAN": 0.951, "LDA": 0.942, "PBE0": 0.949, "ωB97M-V": 0.948, "Hartree–Fock": 0.96, "MP2": 0.948, "CCSD(T)": 0.948}, {"member": "Mg", "r²SCAN": 0.993, "LDA": 0.986, "PBE0": 0.992, "ωB97M-V": 0.993, "Hartree–Fock": 1.001, "MP2": 0.993, "CCSD(T)": 0.993}, {"member": "Al", "r²SCAN": 1.011, "LDA": 1.004, "PBE0": 1.01, "ωB97M-V": 1.01, "Hartree–Fock": 1.021, "MP2": 1.01, "CCSD(T)": 1.01}, {"member": "Si", "r²SCAN": 1.016, "LDA": 1.008, "PBE0": 1.015, "ωB97M-V": 1.015, "Hartree–Fock": 1.027, "MP2": 1.014, "CCSD(T)": 1.016}, {"member": "P", "r²SCAN": 1.022, "LDA": 1.014, "PBE0": 1.021, "ωB97M-V": 1.021, "Hartree–Fock": 1.034, "MP2": 1.02, "CCSD(T)": 1.022}, {"member": "S", "r²SCAN": 1.027, "LDA": 1.019, "PBE0": 1.026, "ωB97M-V": 1.027, "Hartree–Fock": 1.038, "MP2": 1.026, "CCSD(T)": 1.028}, {"member": "Cl", "r²SCAN": 1.038, "LDA": 1.029, "PBE0": 1.038, "ωB97M-V": 1.039, "Hartree–Fock": 1.051, "MP2": 1.035, "CCSD(T)": 1.039}, {"member": "Ar", "r²SCAN": 1.061, "LDA": 1.052, "PBE0": 1.06, "ωB97M-V": 1.062, "Hartree–Fock": 1.073, "MP2": 1.06, "CCSD(T)": 1.063}, {"member": "K", "r²SCAN": 1.061, "LDA": 1.053, "PBE0": 1.061, "ωB97M-V": 1.062, "Hartree–Fock": 1.077, "MP2": 1.061, "CCSD(T)": 1.064}, {"member": "Ca", "r²SCAN": 1.051, "LDA": 1.043, "PBE0": 1.051, "ωB97M-V": 1.053, "Hartree–Fock": 1.069, "MP2": 1.051, "CCSD(T)": 1.055}, {"member": "Sc", "r²SCAN": 1.033, "LDA": 1.025, "PBE0": 1.033, "ωB97M-V": 1.035, "Hartree–Fock": 1.051, "MP2": 1.031, "CCSD(T)": 1.036}, {"member": "Ti", "r²SCAN": 1.016, "LDA": 1.007, "PBE0": 1.016, "ωB97M-V": 1.017, "Hartree–Fock": 1.033, "MP2": 1.011, "CCSD(T)": 1.017}, {"member": "V", "r²SCAN": 0.999, "LDA": 0.991, "PBE0": 0.999, "ωB97M-V": 0.999, "Hartree–Fock": 1.016, "MP2": 0.991, "CCSD(T)": 0.999}, {"member": "Cr", "r²SCAN": 0.992, "LDA": 0.985, "PBE0": 0.992, "ωB97M-V": 0.992, "Hartree–Fock": 1.007, "MP2": 0.986, "CCSD(T)": 0.991}, {"member": "Mn", "r²SCAN": 0.988, "LDA": 0.98, "PBE0": 0.988, "ωB97M-V": 0.988, "Hartree–Fock": 1.004, "MP2": 0.981, "CCSD(T)": 0.988}, {"member": "Fe", "r²SCAN": 0.988, "LDA": 0.981, "PBE0": 0.988, "ωB97M-V": 0.989, "Hartree–Fock": 1.003, "MP2": 0.982, "CCSD(T)": 0.988}, {"member": "Co", "r²SCAN": 0.996, "LDA": 0.989, "PBE0": 0.996, "ωB97M-V": 0.997, "Hartree–Fock": 1.009, "MP2": 0.991, "CCSD(T)": 0.996}, {"member": "Ni", "r²SCAN": 1.009, "LDA": 1.003, "PBE0": 1.009, "ωB97M-V": 1.009, "Hartree–Fock": 1.019, "MP2": 1.007, "CCSD(T)": 1.009}, {"member": "Cu", "r²SCAN": 1.03, "LDA": 1.025, "PBE0": 1.03, "ωB97M-V": 1.03, "Hartree–Fock": 1.035, "MP2": 1.031, "CCSD(T)": 1.03}, {"member": "Zn", "r²SCAN": 1.06, "LDA": 1.055, "PBE0": 1.061, "ωB97M-V": 1.061, "Hartree–Fock": 1.067, "MP2": 1.059, "CCSD(T)": 1.061}, {"member": "Ga", "r²SCAN": 1.078, "LDA": 1.072, "PBE0": 1.079, "ωB97M-V": 1.079, "Hartree–Fock": 1.09, "MP2": 1.076, "CCSD(T)": 1.079}, {"member": "Ge", "r²SCAN": 1.093, "LDA": 1.086, "PBE0": 1.094, "ωB97M-V": 1.094, "Hartree–Fock": 1.105, "MP2": 1.091, "CCSD(T)": 1.094}, {"member": "As", "r²SCAN": 1.109, "LDA": 1.101, "PBE0": 1.109, "ωB97M-V": 1.109, "Hartree–Fock": 1.123, "MP2": 1.107, "CCSD(T)": 1.11}, {"member": "Se", "r²SCAN": 1.124, "LDA": 1.115, "PBE0": 1.123, "ωB97M-V": 1.124, "Hartree–Fock": 1.137, "MP2": 1.121, "CCSD(T)": 1.124}, {"member": "Br", "r²SCAN": 1.143, "LDA": 1.134, "PBE0": 1.142, "ωB97M-V": 1.144, "Hartree–Fock": 1.156, "MP2": 1.139, "CCSD(T)": 1.143}, {"member": "Kr", "r²SCAN": 1.169, "LDA": 1.159, "PBE0": 1.168, "ωB97M-V": 1.169, "Hartree–Fock": 1.183, "MP2": 1.166, "CCSD(T)": 1.169}, {"member": "Rb", "r²SCAN": 1.172, "LDA": 1.163, "PBE0": 1.171, "ωB97M-V": 1.173, "Hartree–Fock": 1.187, "MP2": 1.169, "CCSD(T)": 1.173}, {"member": "Sr", "r²SCAN": 1.165, "LDA": 1.157, "PBE0": 1.165, "ωB97M-V": 1.167, "Hartree–Fock": 1.181, "MP2": 1.165, "CCSD(T)": 1.169}, {"member": "Y", "r²SCAN": 1.149, "LDA": 1.141, "PBE0": 1.148, "ωB97M-V": 1.15, "Hartree–Fock": 1.164, "MP2": 1.147, "CCSD(T)": 1.152}, {"member": "Zr", "r²SCAN": 1.133, "LDA": 1.125, "PBE0": 1.132, "ωB97M-V": 1.133, "Hartree–Fock": 1.147, "MP2": 1.13, "CCSD(T)": 1.135}, {"member": "Nb", "r²SCAN": 1.117, "LDA": 1.109, "PBE0": 1.116, "ωB97M-V": 1.116, "Hartree–Fock": 1.131, "MP2": 1.113, "CCSD(T)": 1.117}, {"member": "Mo", "r²SCAN": 1.111, "LDA": 1.103, "PBE0": 1.11, "ωB97M-V": 1.11, "Hartree–Fock": 1.123, "MP2": 1.107, "CCSD(T)": 1.111}, {"member": "Tc", "r²SCAN": 1.105, "LDA": 1.098, "PBE0": 1.104, "ωB97M-V": 1.104, "Hartree–Fock": 1.117, "MP2": 1.102, "CCSD(T)": 1.105}, {"member": "Ru", "r²SCAN": 1.107, "LDA": 1.1, "PBE0": 1.106, "ωB97M-V": 1.106, "Hartree–Fock": 1.117, "MP2": 1.103, "CCSD(T)": 1.107}, {"member": "Rh", "r²SCAN": 1.116, "LDA": 1.11, "PBE0": 1.116, "ωB97M-V": 1.116, "Hartree–Fock": 1.124, "MP2": 1.112, "CCSD(T)": 1.115}, {"member": "Pd", "r²SCAN": 1.132, "LDA": 1.127, "PBE0": 1.132, "ωB97M-V": 1.133, "Hartree–Fock": 1.138, "MP2": 1.131, "CCSD(T)": 1.132}, {"member": "Ag", "r²SCAN": 1.155, "LDA": 1.149, "PBE0": 1.154, "ωB97M-V": 1.155, "Hartree–Fock": 1.162, "MP2": 1.153, "CCSD(T)": 1.155}, {"member": "Cd", "r²SCAN": 1.182, "LDA": 1.175, "PBE0": 1.181, "ωB97M-V": 1.181, "Hartree–Fock": 1.188, "MP2": 1.18, "CCSD(T)": 1.182}, {"member": "In", "r²SCAN": 1.2, "LDA": 1.192, "PBE0": 1.199, "ωB97M-V": 1.199, "Hartree–Fock": 1.21, "MP2": 1.197, "CCSD(T)": 1.2}, {"member": "Sn", "r²SCAN": 1.212, "LDA": 1.203, "PBE0": 1.211, "ωB97M-V": 1.211, "Hartree–Fock": 1.225, "MP2": 1.211, "CCSD(T)": 1.213}, {"member": "Sb", "r²SCAN": 1.225, "LDA": 1.215, "PBE0": 1.224, "ωB97M-V": 1.224, "Hartree–Fock": 1.24, "MP2": 1.221, "CCSD(T)": 1.225}, {"member": "Te", "r²SCAN": 1.236, "LDA": 1.225, "PBE0": 1.235, "ωB97M-V": 1.236, "Hartree–Fock": 1.251, "MP2": 1.233, "CCSD(T)": 1.236}, {"member": "I", "r²SCAN": 1.251, "LDA": 1.24, "PBE0": 1.25, "ωB97M-V": 1.251, "Hartree–Fock": 1.267, "MP2": 1.247, "CCSD(T)": 1.251}, {"member": "Xe", "r²SCAN": 1.271, "LDA": 1.26, "PBE0": 1.27, "ωB97M-V": 1.272, "Hartree–Fock": 1.287, "MP2": 1.268, "CCSD(T)": 1.273}, {"member": "Cs", "r²SCAN": 1.264, "LDA": 1.255, "PBE0": 1.265, "ωB97M-V": 1.266, "Hartree–Fock": 1.285, "MP2": 1.265, "CCSD(T)": 1.269}, {"member": "Ba", "r²SCAN": 1.247, "LDA": 1.238, "PBE0": 1.248, "ωB97M-V": 1.25, "Hartree–Fock": 1.271, "MP2": 1.25, "CCSD(T)": 1.255}, {"member": "La", "r²SCAN": 1.22, "LDA": 1.211, "PBE0": 1.221, "ωB97M-V": 1.222, "Hartree–Fock": 1.247, "MP2": 1.222, "CCSD(T)": 1.228}, {"member": "Lu", "r²SCAN": 1.153, "LDA": 1.147, "PBE0": 1.155, "ωB97M-V": 1.156, "Hartree–Fock": 1.17}, {"member": "Hf", "r²SCAN": 1.152, "LDA": 1.146, "PBE0": 1.153, "ωB97M-V": 1.154, "Hartree–Fock": 1.168}, {"member": "Ta", "r²SCAN": 1.146, "LDA": 1.139, "PBE0": 1.146, "ωB97M-V": 1.147, "Hartree–Fock": 1.161, "MP2": 1.139, "CCSD(T)": 1.146}, {"member": "W", "r²SCAN": 1.147, "LDA": 1.139, "PBE0": 1.147, "ωB97M-V": 1.147, "Hartree–Fock": 1.16, "MP2": 1.14, "CCSD(T)": 1.146}, {"member": "Re", "r²SCAN": 1.149, "LDA": 1.142, "PBE0": 1.148, "ωB97M-V": 1.149, "Hartree–Fock": 1.161, "MP2": 1.144, "CCSD(T)": 1.149}, {"member": "Os", "r²SCAN": 1.153, "LDA": 1.146, "PBE0": 1.152, "ωB97M-V": 1.153, "Hartree–Fock": 1.163, "MP2": 1.147, "CCSD(T)": 1.152}, {"member": "Ir", "r²SCAN": 1.163, "LDA": 1.156, "PBE0": 1.162, "ωB97M-V": 1.163, "Hartree–Fock": 1.172, "MP2": 1.157, "CCSD(T)": 1.162}, {"member": "Pt", "r²SCAN": 1.178, "LDA": 1.172, "PBE0": 1.178, "ωB97M-V": 1.178, "Hartree–Fock": 1.186, "MP2": 1.176, "CCSD(T)": 1.178}, {"member": "Au", "r²SCAN": 1.2, "LDA": 1.194, "PBE0": 1.2, "ωB97M-V": 1.2, "Hartree–Fock": 1.207, "MP2": 1.199, "CCSD(T)": 1.201}, {"member": "Hg", "r²SCAN": 1.228, "LDA": 1.222, "PBE0": 1.227, "ωB97M-V": 1.228, "Hartree–Fock": 1.234, "MP2": 1.227, "CCSD(T)": 1.229}, {"member": "Tl", "r²SCAN": 1.247, "LDA": 1.239, "PBE0": 1.246, "ωB97M-V": 1.246, "Hartree–Fock": 1.256, "MP2": 1.246, "CCSD(T)": 1.248}, {"member": "Bi", "r²SCAN": 1.275, "LDA": 1.264, "PBE0": 1.273, "ωB97M-V": 1.273, "Hartree–Fock": 1.289, "MP2": 1.271, "CCSD(T)": 1.275}], "agreement": {"margin": 0.005, "all methods but Hartree–Fock": {"on_each_member's_sign": {"agree": 69, "disagree": 0}, "on_each_pair's_order": {"agree": 2266, "disagree": 0, "too_close_to_tell": 80}}, "all methods": {"on_each_member's_sign": {"agree": 69, "disagree": 0}, "on_each_pair's_order": {"agree": 2244, "disagree": 3, "too_close_to_tell": 99}}, "LDA against r²SCAN": {"on_each_member's_sign": {"agree": 69, "disagree": 0}, "on_each_pair's_order": {"agree": 2277, "disagree": 0, "too_close_to_tell": 69}, "mean_difference": -0.00741, "mean_absolute_difference_as_percent_of_the_mean_size": 0.7, "mean_absolute_difference_in_changes_between_members_as_percent_of_their_mean_size": 1.2}, "PBE0 against r²SCAN": {"on_each_member's_sign": {"agree": 69, "disagree": 0}, "on_each_pair's_order": {"agree": 2283, "disagree": 0, "too_close_to_tell": 63}, "mean_difference": -0.000464, "mean_absolute_difference_as_percent_of_the_mean_size": 0.1, "mean_absolute_difference_in_changes_between_members_as_percent_of_their_mean_size": 0.5}, "ωB97M-V against r²SCAN": {"on_each_member's_sign": {"agree": 69, "disagree": 0}, "on_each_pair's_order": {"agree": 2282, "disagree": 0, "too_close_to_tell": 64}, "mean_difference": 0.000101, "mean_absolute_difference_as_percent_of_the_mean_size": 0.1, "mean_absolute_difference_in_changes_between_members_as_percent_of_their_mean_size": 0.8}, "MP2 against r²SCAN": {"on_each_member's_sign": {"agree": 67, "disagree": 0}, "on_each_pair's_order": {"agree": 2149, "disagree": 0, "too_close_to_tell": 62}, "mean_difference": -0.00245, "mean_absolute_difference_as_percent_of_the_mean_size": 0.2, "mean_absolute_difference_in_changes_between_members_as_percent_of_their_mean_size": 1.5}, "CCSD(T) against r²SCAN": {"on_each_member's_sign": {"agree": 67, "disagree": 0}, "on_each_pair's_order": {"agree": 2154, "disagree": 0, "too_close_to_tell": 57}, "mean_difference": 0.000642, "mean_absolute_difference_as_percent_of_the_mean_size": 0.1, "mean_absolute_difference_in_changes_between_members_as_percent_of_their_mean_size": 1.1}, "Hartree–Fock against r²SCAN": {"on_each_member's_sign": {"agree": 69, "disagree": 0}, "on_each_pair's_order": {"agree": 2256, "disagree": 1, "too_close_to_tell": 89}, "mean_difference": 0.0117, "mean_absolute_difference_as_percent_of_the_mean_size": 1.1, "mean_absolute_difference_in_changes_between_members_as_percent_of_their_mean_size": 3.3}}}, {"quantity": "the closest approach at 100 eV less the ZBL formula's, in % of that", "methods_and_checks": [{"for": ["H", "He", "Li", "Be", "B", "C", "N", "O", "F", "Ne", "Na", "Mg", "Al", "Si", "P", "S", "Cl", "Ar", "K", "Ca", "Sc", "Ti", "V", "Cr", "Mn", "Fe", "Co", "Ni", "Cu", "Zn", "Ga", "Ge", "As", "Se", "Br", "Kr", "Rb", "Sr", "Y", "Zr", "Nb", "Mo", "Ru", "Rh", "Pd", "Ag", "Cd", "In", "Sn", "Sb", "Te", "I", "Xe", "Cs", "Ba", "La", "Lu", "Hf", "Ta", "W", "Re", "Os", "Ir", "Pt", "Au", "Hg", "Tl", "Bi"], "about": "All-electron calculations in PySCF, spin-unrestricted, with scalar relativity (spin-free X2C), Gaussian nuclei, density fitting and no spin–orbit coupling. The basis is Dyall's uncontracted all-electron triple-zeta one, to which we added even-tempered diffuse functions, and d and f functions in its gaps. It has no counterpoise correction. Of the functionals, r²SCAN is the main one, and only ωB97M-V has a term for dispersion. At each distance r²SCAN searched the spins and the numbers of filled σ, π, δ and φ orbitals, in the like double-zeta basis, with real orbitals and the symmetry C2v. It moved one electron at a time, tried the neighbouring distances' configurations and orbitals, and tried opposite spins on the two atoms. The other methods ranked up to twelve of its configurations within 2 eV of its lowest, in that basis. Its own lowest few and each of theirs were then run in the triple-zeta basis, where each method gives its lowest. They all start from r²SCAN's orbitals, so they can miss a state that it puts higher or lacks, as where Hartree–Fock would part the two spins further, or slide into another of the same symmetry. No solution's stability was tested, so one may be a saddle point, and too high. For each free atom, up to eight within 2 eV were run in every method. A d-block atom was also run from every high-spin filling of its s and d orbitals, and of their hybrids. Under about 100 eV, Hartree–Fock then made a like search of its own for the pair, and gives the lower of its two results. MP2 and CCSD(T) weren't run on that search's states. The turning point of a head-on collision with that energy in the centre-of-mass frame, by interpolating each method's energies. MP2 and CCSD(T) freeze the inner shells of heavy pairs. Hartree–Fock has no correlation, so it's also tallied apart. Pairs of noble gases missed our check against 26 curves of 14 pairs, which were fitted to the scattering of fast beams between 1954 and 1974, and mostly come from one review (Leonas, Sov. Phys. Usp. 15, 266 (1973)). At the middles of those curves, from 0.4 to 78 eV, r²SCAN's closest approach is off by a mean 5.4% (the mark was 5%, the signed mean is +3.7% and the worst 13%), CCSD(T)'s by 5.4% and the ZBL formula's by 9.7%. In its changes between pairs, of a mean 0.61 Å, r²SCAN is off by 21% (the mark was a third), with the right sign in 219 of the 222 over 0.1 Å. Other pairs are unchecked."}, {"for": ["Tc"], "about": "All-electron calculations in PySCF, spin-unrestricted, with scalar relativity (spin-free X2C), Gaussian nuclei, density fitting and no spin–orbit coupling. The basis is Dyall's uncontracted all-electron triple-zeta one, to which we added even-tempered diffuse functions, and d and f functions in its gaps. It has no counterpoise correction. Of the functionals, r²SCAN is the main one, and only ωB97M-V has a term for dispersion. At each distance r²SCAN searched the spins and the numbers of filled σ, π, δ and φ orbitals, in the like double-zeta basis, with real orbitals and the symmetry C2v. It moved one electron at a time, tried the neighbouring distances' configurations and orbitals, and tried opposite spins on the two atoms. The other methods ranked up to twelve of its configurations within 2 eV of its lowest, in that basis. Its own lowest few and each of theirs were then run in the triple-zeta basis, where each method gives its lowest. They all start from r²SCAN's orbitals, so they can miss a state that it puts higher or lacks, as where Hartree–Fock would part the two spins further, or slide into another of the same symmetry. No solution's stability was tested, so one may be a saddle point, and too high. For each free atom, up to eight within 2 eV were run in every method. A d-block atom was also run from every high-spin filling of its s and d orbitals, and of their hybrids. Under about 100 eV, Hartree–Fock then made a like search of its own for the pair, and gives the lower of its two results. MP2 and CCSD(T) weren't run on that search's states. Since r²SCAN doesn't keep Tc's d⁵s², every method, with MP2 and CCSD(T), was also run under about 15 eV from the free atoms' Hartree–Fock orbitals, with Tc in that state and any spins opposed, and gives its lowest result. The turning point of a head-on collision with that energy in the centre-of-mass frame, by interpolating each method's energies. MP2 and CCSD(T) freeze the inner shells of heavy pairs. Hartree–Fock has no correlation, so it's also tallied apart. Pairs of noble gases missed our check against 26 curves of 14 pairs, which were fitted to the scattering of fast beams between 1954 and 1974, and mostly come from one review (Leonas, Sov. Phys. Usp. 15, 266 (1973)). At the middles of those curves, from 0.4 to 78 eV, r²SCAN's closest approach is off by a mean 5.4% (the mark was 5%, the signed mean is +3.7% and the worst 13%), CCSD(T)'s by 5.4% and the ZBL formula's by 9.7%. In its changes between pairs, of a mean 0.61 Å, r²SCAN is off by 21% (the mark was a third), with the right sign in 219 of the 222 over 0.1 Å. Other pairs are unchecked."}], "members": [{"member": "H", "r²SCAN": -1.5, "LDA": -1.7, "PBE0": -1.5, "ωB97M-V": -1.5, "Hartree–Fock": -0.9, "MP2": -1.5, "CCSD(T)": -1.5}, {"member": "He", "r²SCAN": -1.2, "LDA": -1.8, "PBE0": -1.4, "ωB97M-V": -1.5, "Hartree–Fock": -0.9, "MP2": -1.5, "CCSD(T)": -1.5}, {"member": "Li", "r²SCAN": -1.2, "LDA": -2.1, "PBE0": -1.4, "ωB97M-V": -1.6, "Hartree–Fock": -0.3, "MP2": -1.5, "CCSD(T)": -1.6}, {"member": "Be", "r²SCAN": -1.4, "LDA": -2.1, "PBE0": -1.5, "ωB97M-V": -1.5, "Hartree–Fock": -0.5, "MP2": -1.5, "CCSD(T)": -1.3}, {"member": "B", "r²SCAN": -3.2, "LDA": -3.9, "PBE0": -3.3, "ωB97M-V": -3.3, "Hartree–Fock": -2.3, "MP2": -3.3, "CCSD(T)": -3.1}, {"member": "C", "r²SCAN": -5.1, "LDA": -5.8, "PBE0": -5.2, "ωB97M-V": -5.2, "Hartree–Fock": -4.4, "MP2": -5.1, "CCSD(T)": -4.9}, {"member": "N", "r²SCAN": -6.9, "LDA": -7.5, "PBE0": -7.0, "ωB97M-V": -7.0, "Hartree–Fock": -6.2, "MP2": -6.9, "CCSD(T)": -6.8}, {"member": "O", "r²SCAN": -8.4, "LDA": -9.0, "PBE0": -8.5, "ωB97M-V": -8.5, "Hartree–Fock": -7.9, "MP2": -8.6, "CCSD(T)": -8.5}, {"member": "F", "r²SCAN": -8.1, "LDA": -8.6, "PBE0": -8.2, "ωB97M-V": -8.1, "Hartree–Fock": -7.6, "MP2": -8.2, "CCSD(T)": -8.1}, {"member": "Ne", "r²SCAN": -4.5, "LDA": -5.1, "PBE0": -4.6, "ωB97M-V": -4.6, "Hartree–Fock": -4.1, "MP2": -4.6, "CCSD(T)": -4.6}, {"member": "Na", "r²SCAN": -1.3, "LDA": -2.3, "PBE0": -1.6, "ωB97M-V": -1.6, "Hartree–Fock": -0.4, "MP2": -1.6, "CCSD(T)": -1.6}, {"member": "Mg", "r²SCAN": 1.3, "LDA": 0.7, "PBE0": 1.3, "ωB97M-V": 1.4, "Hartree–Fock": 2.2, "MP2": 1.4, "CCSD(T)": 1.4}, {"member": "Al", "r²SCAN": 1.7, "LDA": 1.0, "PBE0": 1.7, "ωB97M-V": 1.7, "Hartree–Fock": 2.8, "MP2": 1.6, "CCSD(T)": 1.7}, {"member": "Si", "r²SCAN": 0.9, "LDA": 0.2, "PBE0": 0.8, "ωB97M-V": 0.8, "Hartree–Fock": 2.0, "MP2": 0.7, "CCSD(T)": 0.9}, {"member": "P", "r²SCAN": 0.3, "LDA": -0.5, "PBE0": 0.2, "ωB97M-V": 0.2, "Hartree–Fock": 1.4, "MP2": 0.1, "CCSD(T)": 0.3}, {"member": "S", "r²SCAN": -0.3, "LDA": -1.1, "PBE0": -0.4, "ωB97M-V": -0.4, "Hartree–Fock": 0.8, "MP2": -0.4, "CCSD(T)": -0.2}, {"member": "Cl", "r²SCAN": -0.2, "LDA": -1.1, "PBE0": -0.3, "ωB97M-V": -0.2, "Hartree–Fock": 1.0, "MP2": -0.5, "CCSD(T)": -0.2}, {"member": "Ar", "r²SCAN": 1.0, "LDA": 0.1, "PBE0": 0.9, "ωB97M-V": 1.0, "Hartree–Fock": 2.1, "MP2": 0.9, "CCSD(T)": 1.1}, {"member": "K", "r²SCAN": 0.1, "LDA": -0.7, "PBE0": 0.1, "ωB97M-V": 0.2, "Hartree–Fock": 1.6, "MP2": 0.1, "CCSD(T)": 0.4}, {"member": "Ca", "r²SCAN": -1.7, "LDA": -2.4, "PBE0": -1.6, "ωB97M-V": -1.5, "Hartree–Fock": 0.0, "MP2": -1.7, "CCSD(T)": -1.3}, {"member": "Sc", "r²SCAN": -4.1, "LDA": -4.8, "PBE0": -4.1, "ωB97M-V": -3.9, "Hartree–Fock": -2.5, "MP2": -4.3, "CCSD(T)": -3.8}, {"member": "Ti", "r²SCAN": -6.4, "LDA": -7.1, "PBE0": -6.4, "ωB97M-V": -6.3, "Hartree–Fock": -4.8, "MP2": -6.8, "CCSD(T)": -6.2}, {"member": "V", "r²SCAN": -8.6, "LDA": -9.3, "PBE0": -8.6, "ωB97M-V": -8.6, "Hartree–Fock": -7.0, "MP2": -9.2, "CCSD(T)": -8.6}, {"member": "Cr", "r²SCAN": -9.8, "LDA": -10.5, "PBE0": -9.8, "ωB97M-V": -9.8, "Hartree–Fock": -8.4, "MP2": -10.4, "CCSD(T)": -9.8}, {"member": "Mn", "r²SCAN": -10.7, "LDA": -11.4, "PBE0": -10.7, "ωB97M-V": -10.7, "Hartree–Fock": -9.2, "MP2": -11.3, "CCSD(T)": -10.7}, {"member": "Fe", "r²SCAN": -11.2, "LDA": -11.9, "PBE0": -11.2, "ωB97M-V": -11.1, "Hartree–Fock": -9.9, "MP2": -11.7, "CCSD(T)": -11.2}, {"member": "Co", "r²SCAN": -11.0, "LDA": -11.6, "PBE0": -11.0, "ωB97M-V": -10.9, "Hartree–Fock": -9.9, "MP2": -11.4, "CCSD(T)": -11.0}, {"member": "Ni", "r²SCAN": -10.3, "LDA": -10.8, "PBE0": -10.3, "ωB97M-V": -10.3, "Hartree–Fock": -9.4, "MP2": -10.5, "CCSD(T)": -10.3}, {"member": "Cu", "r²SCAN": -8.9, "LDA": -9.3, "PBE0": -8.9, "ωB97M-V": -8.9, "Hartree–Fock": -8.4, "MP2": -8.8, "CCSD(T)": -8.9}, {"member": "Zn", "r²SCAN": -6.7, "LDA": -7.1, "PBE0": -6.6, "ωB97M-V": -6.6, "Hartree–Fock": -6.1, "MP2": -6.8, "CCSD(T)": -6.6}, {"member": "Ga", "r²SCAN": -5.5, "LDA": -6.1, "PBE0": -5.5, "ωB97M-V": -5.5, "Hartree–Fock": -4.5, "MP2": -5.8, "CCSD(T)": -5.5}, {"member": "Ge", "r²SCAN": -4.6, "LDA": -5.3, "PBE0": -4.6, "ωB97M-V": -4.6, "Hartree–Fock": -3.6, "MP2": -4.9, "CCSD(T)": -4.6}, {"member": "As", "r²SCAN": -3.7, "LDA": -4.4, "PBE0": -3.7, "ωB97M-V": -3.7, "Hartree–Fock": -2.5, "MP2": -3.9, "CCSD(T)": -3.6}, {"member": "Se", "r²SCAN": -2.8, "LDA": -3.6, "PBE0": -2.9, "ωB97M-V": -2.8, "Hartree–Fock": -1.7, "MP2": -3.1, "CCSD(T)": -2.8}, {"member": "Br", "r²SCAN": -1.6, "LDA": -2.3, "PBE0": -1.6, "ωB97M-V": -1.5, "Hartree–Fock": -0.4, "MP2": -1.9, "CCSD(T)": -1.5}, {"member": "Kr", "r²SCAN": 0.3, "LDA": -0.5, "PBE0": 0.2, "ωB97M-V": 0.4, "Hartree–Fock": 1.5, "MP2": 0.0, "CCSD(T)": 0.4}, {"member": "Rb", "r²SCAN": 0.2, "LDA": -0.6, "PBE0": 0.2, "ωB97M-V": 0.3, "Hartree–Fock": 1.5, "MP2": 0.0, "CCSD(T)": 0.3}, {"member": "Sr", "r²SCAN": -0.8, "LDA": -1.4, "PBE0": -0.8, "ωB97M-V": -0.6, "Hartree–Fock": 0.6, "MP2": -0.7, "CCSD(T)": -0.4}, {"member": "Y", "r²SCAN": -2.4, "LDA": -3.1, "PBE0": -2.5, "ωB97M-V": -2.3, "Hartree–Fock": -1.1, "MP2": -2.6, "CCSD(T)": -2.2}, {"member": "Zr", "r²SCAN": -4.1, "LDA": -4.8, "PBE0": -4.2, "ωB97M-V": -4.1, "Hartree–Fock": -2.9, "MP2": -4.4, "CCSD(T)": -4.0}, {"member": "Nb", "r²SCAN": -5.8, "LDA": -6.4, "PBE0": -5.9, "ωB97M-V": -5.9, "Hartree–Fock": -4.6, "MP2": -6.1, "CCSD(T)": -5.8}, {"member": "Mo", "r²SCAN": -6.6, "LDA": -7.2, "PBE0": -6.7, "ωB97M-V": -6.7, "Hartree–Fock": -5.5, "MP2": -6.9, "CCSD(T)": -6.6}, {"member": "Tc", "r²SCAN": -7.4, "LDA": -8.0, "PBE0": -7.5, "ωB97M-V": -7.4, "Hartree–Fock": -6.4, "MP2": -7.6, "CCSD(T)": -7.3}, {"member": "Ru", "r²SCAN": -7.5, "LDA": -8.0, "PBE0": -7.5, "ωB97M-V": -7.5, "Hartree–Fock": -6.7, "MP2": -7.8, "CCSD(T)": -7.5}, {"member": "Rh", "r²SCAN": -7.0, "LDA": -7.5, "PBE0": -7.0, "ωB97M-V": -7.0, "Hartree–Fock": -6.3, "MP2": -7.3, "CCSD(T)": -7.0}, {"member": "Pd", "r²SCAN": -5.9, "LDA": -6.4, "PBE0": -5.9, "ωB97M-V": -5.8, "Hartree–Fock": -5.4, "MP2": -6.0, "CCSD(T)": -5.9}, {"member": "Ag", "r²SCAN": -4.3, "LDA": -4.8, "PBE0": -4.3, "ωB97M-V": -4.3, "Hartree–Fock": -3.7, "MP2": -4.4, "CCSD(T)": -4.3}, {"member": "Cd", "r²SCAN": -2.3, "LDA": -2.8, "PBE0": -2.4, "ωB97M-V": -2.3, "Hartree–Fock": -1.7, "MP2": -2.4, "CCSD(T)": -2.3}, {"member": "In", "r²SCAN": -1.1, "LDA": -1.7, "PBE0": -1.1, "ωB97M-V": -1.1, "Hartree–Fock": -0.2, "MP2": -1.3, "CCSD(T)": -1.0}, {"member": "Sn", "r²SCAN": -0.3, "LDA": -1.0, "PBE0": -0.4, "ωB97M-V": -0.4, "Hartree–Fock": 0.8, "MP2": -0.4, "CCSD(T)": -0.2}, {"member": "Sb", "r²SCAN": 0.5, "LDA": -0.3, "PBE0": 0.4, "ωB97M-V": 0.4, "Hartree–Fock": 1.8, "MP2": 0.2, "CCSD(T)": 0.5}, {"member": "Te", "r²SCAN": 1.2, "LDA": 0.3, "PBE0": 1.1, "ωB97M-V": 1.2, "Hartree–Fock": 2.4, "MP2": 0.9, "CCSD(T)": 1.2}, {"member": "I", "r²SCAN": 2.2, "LDA": 1.3, "PBE0": 2.1, "ωB97M-V": 2.2, "Hartree–Fock": 3.5, "MP2": 1.8, "CCSD(T)": 2.2}, {"member": "Xe", "r²SCAN": 3.6, "LDA": 2.7, "PBE0": 3.5, "ωB97M-V": 3.6, "Hartree–Fock": 4.9, "MP2": 3.3, "CCSD(T)": 3.7}, {"member": "Cs", "r²SCAN": 2.8, "LDA": 2.0, "PBE0": 2.8, "ωB97M-V": 3.0, "Hartree–Fock": 4.5, "MP2": 2.9, "CCSD(T)": 3.2}, {"member": "Ba", "r²SCAN": 1.2, "LDA": 0.5, "PBE0": 1.3, "ωB97M-V": 1.5, "Hartree–Fock": 3.1, "MP2": 1.4, "CCSD(T)": 1.8}, {"member": "La", "r²SCAN": -1.2, "LDA": -2.0, "PBE0": -1.1, "ωB97M-V": -1.1, "Hartree–Fock": 0.9, "MP2": -1.0, "CCSD(T)": -0.6}, {"member": "Lu", "r²SCAN": -9.0, "LDA": -9.4, "PBE0": -8.8, "ωB97M-V": -8.7, "Hartree–Fock": -7.6}, {"member": "Hf", "r²SCAN": -9.2, "LDA": -9.7, "PBE0": -9.1, "ωB97M-V": -9.0, "Hartree–Fock": -7.9}, {"member": "Ta", "r²SCAN": -9.8, "LDA": -10.3, "PBE0": -9.8, "ωB97M-V": -9.7, "Hartree–Fock": -8.6, "MP2": -10.3, "CCSD(T)": -9.8}, {"member": "W", "r²SCAN": -9.9, "LDA": -10.4, "PBE0": -9.9, "ωB97M-V": -9.9, "Hartree–Fock": -8.8, "MP2": -10.4, "CCSD(T)": -9.9}, {"member": "Re", "r²SCAN": -9.9, "LDA": -10.4, "PBE0": -9.9, "ωB97M-V": -9.8, "Hartree–Fock": -8.9, "MP2": -10.2, "CCSD(T)": -9.9}, {"member": "Os", "r²SCAN": -9.7, "LDA": -10.2, "PBE0": -9.7, "ωB97M-V": -9.6, "Hartree–Fock": -8.9, "MP2": -10.1, "CCSD(T)": -9.7}, {"member": "Ir", "r²SCAN": -9.0, "LDA": -9.5, "PBE0": -9.0, "ωB97M-V": -9.0, "Hartree–Fock": -8.3, "MP2": -9.4, "CCSD(T)": -9.1}, {"member": "Pt", "r²SCAN": -7.9, "LDA": -8.4, "PBE0": -8.0, "ωB97M-V": -7.9, "Hartree–Fock": -7.4, "MP2": -8.1, "CCSD(T)": -7.9}, {"member": "Au", "r²SCAN": -6.3, "LDA": -6.8, "PBE0": -6.4, "ωB97M-V": -6.3, "Hartree–Fock": -5.8, "MP2": -6.5, "CCSD(T)": -6.3}, {"member": "Hg", "r²SCAN": -4.3, "LDA": -4.8, "PBE0": -4.3, "ωB97M-V": -4.3, "Hartree–Fock": -3.8, "MP2": -4.4, "CCSD(T)": -4.2}, {"member": "Tl", "r²SCAN": -3.0, "LDA": -3.6, "PBE0": -3.1, "ωB97M-V": -3.1, "Hartree–Fock": -2.2, "MP2": -3.1, "CCSD(T)": -2.9}, {"member": "Bi", "r²SCAN": -1.0, "LDA": -1.9, "PBE0": -1.2, "ωB97M-V": -1.2, "Hartree–Fock": 0.1, "MP2": -1.3, "CCSD(T)": -1.0}], "agreement": {"margin": 0.5, "all methods but Hartree–Fock": {"on_each_member's_sign": {"agree": 56, "disagree": 0, "too_close_to_tell": 13}, "on_each_pair's_order": {"agree": 2140, "disagree": 0, "too_close_to_tell": 206}}, "all methods": {"on_each_member's_sign": {"agree": 48, "disagree": 7, "too_close_to_tell": 14}, "on_each_pair's_order": {"agree": 2102, "disagree": 5, "too_close_to_tell": 239}}, "LDA against r²SCAN": {"on_each_member's_sign": {"agree": 57, "disagree": 0, "too_close_to_tell": 12}, "on_each_pair's_order": {"agree": 2158, "disagree": 0, "too_close_to_tell": 188}, "mean_difference": -0.652, "mean_absolute_difference_as_percent_of_the_mean_size": 14.3, "mean_absolute_difference_in_changes_between_members_as_percent_of_their_mean_size": 3.6}, "PBE0 against r²SCAN": {"on_each_member's_sign": {"agree": 61, "disagree": 0, "too_close_to_tell": 8}, "on_each_pair's_order": {"agree": 2166, "disagree": 0, "too_close_to_tell": 180}, "mean_difference": -0.0435, "mean_absolute_difference_as_percent_of_the_mean_size": 1.4, "mean_absolute_difference_in_changes_between_members_as_percent_of_their_mean_size": 1.8}, "ωB97M-V against r²SCAN": {"on_each_member's_sign": {"agree": 61, "disagree": 0, "too_close_to_tell": 8}, "on_each_pair's_order": {"agree": 2163, "disagree": 0, "too_close_to_tell": 183}, "mean_difference": 0.00725, "mean_absolute_difference_as_percent_of_the_mean_size": 1.8, "mean_absolute_difference_in_changes_between_members_as_percent_of_their_mean_size": 2.7}, "MP2 against r²SCAN": {"on_each_member's_sign": {"agree": 59, "disagree": 0, "too_close_to_tell": 8}, "on_each_pair's_order": {"agree": 2027, "disagree": 0, "too_close_to_tell": 184}, "mean_difference": -0.209, "mean_absolute_difference_as_percent_of_the_mean_size": 5.3, "mean_absolute_difference_in_changes_between_members_as_percent_of_their_mean_size": 4.3}, "CCSD(T) against r²SCAN": {"on_each_member's_sign": {"agree": 58, "disagree": 0, "too_close_to_tell": 9}, "on_each_pair's_order": {"agree": 2031, "disagree": 0, "too_close_to_tell": 180}, "mean_difference": 0.0612, "mean_absolute_difference_as_percent_of_the_mean_size": 2.3, "mean_absolute_difference_in_changes_between_members_as_percent_of_their_mean_size": 3.3}, "Hartree–Fock against r²SCAN": {"on_each_member's_sign": {"agree": 52, "disagree": 2, "too_close_to_tell": 15}, "on_each_pair's_order": {"agree": 2117, "disagree": 0, "too_close_to_tell": 229}, "mean_difference": 1.05, "mean_absolute_difference_as_percent_of_the_mean_size": 23.0, "mean_absolute_difference_in_changes_between_members_as_percent_of_their_mean_size": 9.0}}}, {"quantity": "the closest approach at 1000 eV, in Å", "methods_and_checks": [{"for": ["H", "He", "Li", "Be", "B", "C", "N", "O", "F", "Ne", "Na", "Mg", "Al", "Si", "P", "S", "Cl", "Ar", "K", "Ca", "Sc", "Ti", "V", "Cr", "Mn", "Fe", "Co", "Ni", "Cu", "Zn", "Ga", "Ge", "As", "Se", "Br", "Kr", "Rb", "Sr", "Y", "Zr", "Nb", "Mo", "Ru", "Rh", "Pd", "Ag", "Cd", "In", "Sn", "Sb", "Te", "I", "Xe", "Cs", "Ba", "La", "Lu", "Hf", "Ta", "W", "Re", "Os", "Ir", "Pt", "Au", "Hg", "Tl", "Bi"], "about": "All-electron calculations in PySCF, spin-unrestricted, with scalar relativity (spin-free X2C), Gaussian nuclei, density fitting and no spin–orbit coupling. The basis is Dyall's uncontracted all-electron triple-zeta one, to which we added even-tempered diffuse functions, and d and f functions in its gaps. It has no counterpoise correction. Of the functionals, r²SCAN is the main one, and only ωB97M-V has a term for dispersion. At each distance r²SCAN searched the spins and the numbers of filled σ, π, δ and φ orbitals, in the like double-zeta basis, with real orbitals and the symmetry C2v. It moved one electron at a time, tried the neighbouring distances' configurations and orbitals, and tried opposite spins on the two atoms. The other methods ranked up to twelve of its configurations within 2 eV of its lowest, in that basis. Its own lowest few and each of theirs were then run in the triple-zeta basis, where each method gives its lowest. They all start from r²SCAN's orbitals, so they can miss a state that it puts higher or lacks, as where Hartree–Fock would part the two spins further, or slide into another of the same symmetry. No solution's stability was tested, so one may be a saddle point, and too high. For each free atom, up to eight within 2 eV were run in every method. A d-block atom was also run from every high-spin filling of its s and d orbitals, and of their hybrids. Under about 100 eV, Hartree–Fock then made a like search of its own for the pair, and gives the lower of its two results. MP2 and CCSD(T) weren't run on that search's states. The turning point of a head-on collision with that energy in the centre-of-mass frame, by interpolating each method's energies. MP2 and CCSD(T) freeze the inner shells of heavy pairs. Hartree–Fock has no correlation, so it's also tallied apart. Pairs of noble gases missed our check against 26 curves of 14 pairs, which were fitted to the scattering of fast beams between 1954 and 1974, and mostly come from one review (Leonas, Sov. Phys. Usp. 15, 266 (1973)). At the middles of those curves, from 0.4 to 78 eV, r²SCAN's closest approach is off by a mean 5.4% (the mark was 5%, the signed mean is +3.7% and the worst 13%), CCSD(T)'s by 5.4% and the ZBL formula's by 9.7%. In its changes between pairs, of a mean 0.61 Å, r²SCAN is off by 21% (the mark was a third), with the right sign in 219 of the 222 over 0.1 Å. Other pairs are unchecked."}, {"for": ["Tc"], "about": "All-electron calculations in PySCF, spin-unrestricted, with scalar relativity (spin-free X2C), Gaussian nuclei, density fitting and no spin–orbit coupling. The basis is Dyall's uncontracted all-electron triple-zeta one, to which we added even-tempered diffuse functions, and d and f functions in its gaps. It has no counterpoise correction. Of the functionals, r²SCAN is the main one, and only ωB97M-V has a term for dispersion. At each distance r²SCAN searched the spins and the numbers of filled σ, π, δ and φ orbitals, in the like double-zeta basis, with real orbitals and the symmetry C2v. It moved one electron at a time, tried the neighbouring distances' configurations and orbitals, and tried opposite spins on the two atoms. The other methods ranked up to twelve of its configurations within 2 eV of its lowest, in that basis. Its own lowest few and each of theirs were then run in the triple-zeta basis, where each method gives its lowest. They all start from r²SCAN's orbitals, so they can miss a state that it puts higher or lacks, as where Hartree–Fock would part the two spins further, or slide into another of the same symmetry. No solution's stability was tested, so one may be a saddle point, and too high. For each free atom, up to eight within 2 eV were run in every method. A d-block atom was also run from every high-spin filling of its s and d orbitals, and of their hybrids. Under about 100 eV, Hartree–Fock then made a like search of its own for the pair, and gives the lower of its two results. MP2 and CCSD(T) weren't run on that search's states. Since r²SCAN doesn't keep Tc's d⁵s², every method, with MP2 and CCSD(T), was also run under about 15 eV from the free atoms' Hartree–Fock orbitals, with Tc in that state and any spins opposed, and gives its lowest result. The turning point of a head-on collision with that energy in the centre-of-mass frame, by interpolating each method's energies. MP2 and CCSD(T) freeze the inner shells of heavy pairs. Hartree–Fock has no correlation, so it's also tallied apart. Pairs of noble gases missed our check against 26 curves of 14 pairs, which were fitted to the scattering of fast beams between 1954 and 1974, and mostly come from one review (Leonas, Sov. Phys. Usp. 15, 266 (1973)). At the middles of those curves, from 0.4 to 78 eV, r²SCAN's closest approach is off by a mean 5.4% (the mark was 5%, the signed mean is +3.7% and the worst 13%), CCSD(T)'s by 5.4% and the ZBL formula's by 9.7%. In its changes between pairs, of a mean 0.61 Å, r²SCAN is off by 21% (the mark was a third), with the right sign in 219 of the 222 over 0.1 Å. Other pairs are unchecked."}], "members": [{"member": "H", "r²SCAN": 0.183, "LDA": 0.183, "PBE0": 0.183, "ωB97M-V": 0.183, "Hartree–Fock": 0.183, "MP2": 0.183, "CCSD(T)": 0.183}, {"member": "He", "r²SCAN": 0.259, "LDA": 0.259, "PBE0": 0.259, "ωB97M-V": 0.259, "Hartree–Fock": 0.259, "MP2": 0.259, "CCSD(T)": 0.259}, {"member": "Li", "r²SCAN": 0.314, "LDA": 0.313, "PBE0": 0.314, "ωB97M-V": 0.314, "Hartree–Fock": 0.315, "MP2": 0.314, "CCSD(T)": 0.314}, {"member": "Be", "r²SCAN": 0.351, "LDA": 0.351, "PBE0": 0.351, "ωB97M-V": 0.351, "Hartree–Fock": 0.352, "MP2": 0.351, "CCSD(T)": 0.351}, {"member": "B", "r²SCAN": 0.377, "LDA": 0.377, "PBE0": 0.377, "ωB97M-V": 0.377, "Hartree–Fock": 0.378, "MP2": 0.377, "CCSD(T)": 0.378}, {"member": "C", "r²SCAN": 0.399, "LDA": 0.398, "PBE0": 0.399, "ωB97M-V": 0.399, "Hartree–Fock": 0.4, "MP2": 0.399, "CCSD(T)": 0.399}, {"member": "N", "r²SCAN": 0.418, "LDA": 0.417, "PBE0": 0.417, "ωB97M-V": 0.418, "Hartree–Fock": 0.418, "MP2": 0.418, "CCSD(T)": 0.418}, {"member": "O", "r²SCAN": 0.435, "LDA": 0.434, "PBE0": 0.435, "ωB97M-V": 0.435, "Hartree–Fock": 0.436, "MP2": 0.435, "CCSD(T)": 0.435}, {"member": "F", "r²SCAN": 0.452, "LDA": 0.451, "PBE0": 0.452, "ωB97M-V": 0.452, "Hartree–Fock": 0.453, "MP2": 0.452, "CCSD(T)": 0.452}, {"member": "Ne", "r²SCAN": 0.471, "LDA": 0.469, "PBE0": 0.47, "ωB97M-V": 0.471, "Hartree–Fock": 0.471, "MP2": 0.471, "CCSD(T)": 0.471}, {"member": "Na", "r²SCAN": 0.487, "LDA": 0.485, "PBE0": 0.486, "ωB97M-V": 0.487, "Hartree–Fock": 0.488, "MP2": 0.487, "CCSD(T)": 0.487}, {"member": "Mg", "r²SCAN": 0.5, "LDA": 0.498, "PBE0": 0.499, "ωB97M-V": 0.5, "Hartree–Fock": 0.5, "MP2": 0.5, "CCSD(T)": 0.5}, {"member": "Al", "r²SCAN": 0.51, "LDA": 0.509, "PBE0": 0.51, "ωB97M-V": 0.51, "Hartree–Fock": 0.511, "MP2": 0.51, "CCSD(T)": 0.51}, {"member": "Si", "r²SCAN": 0.519, "LDA": 0.517, "PBE0": 0.518, "ωB97M-V": 0.519, "Hartree–Fock": 0.52, "MP2": 0.518, "CCSD(T)": 0.519}, {"member": "P", "r²SCAN": 0.527, "LDA": 0.525, "PBE0": 0.526, "ωB97M-V": 0.527, "Hartree–Fock": 0.528, "MP2": 0.526, "CCSD(T)": 0.527}, {"member": "S", "r²SCAN": 0.535, "LDA": 0.533, "PBE0": 0.535, "ωB97M-V": 0.535, "Hartree–Fock": 0.536, "MP2": 0.535, "CCSD(T)": 0.535}, {"member": "Cl", "r²SCAN": 0.544, "LDA": 0.542, "PBE0": 0.544, "ωB97M-V": 0.544, "Hartree–Fock": 0.545, "MP2": 0.544, "CCSD(T)": 0.544}, {"member": "Ar", "r²SCAN": 0.553, "LDA": 0.552, "PBE0": 0.553, "ωB97M-V": 0.553, "Hartree–Fock": 0.554, "MP2": 0.554, "CCSD(T)": 0.554}, {"member": "K", "r²SCAN": 0.561, "LDA": 0.56, "PBE0": 0.561, "ωB97M-V": 0.561, "Hartree–Fock": 0.563, "MP2": 0.561, "CCSD(T)": 0.562}, {"member": "Ca", "r²SCAN": 0.567, "LDA": 0.566, "PBE0": 0.567, "ωB97M-V": 0.567, "Hartree–Fock": 0.569, "MP2": 0.567, "CCSD(T)": 0.568}, {"member": "Sc", "r²SCAN": 0.572, "LDA": 0.57, "PBE0": 0.572, "ωB97M-V": 0.572, "Hartree–Fock": 0.574, "MP2": 0.572, "CCSD(T)": 0.572}, {"member": "Ti", "r²SCAN": 0.576, "LDA": 0.575, "PBE0": 0.576, "ωB97M-V": 0.576, "Hartree–Fock": 0.578, "MP2": 0.576, "CCSD(T)": 0.577}, {"member": "V", "r²SCAN": 0.581, "LDA": 0.579, "PBE0": 0.58, "ωB97M-V": 0.581, "Hartree–Fock": 0.582, "MP2": 0.58, "CCSD(T)": 0.581}, {"member": "Cr", "r²SCAN": 0.585, "LDA": 0.584, "PBE0": 0.585, "ωB97M-V": 0.585, "Hartree–Fock": 0.586, "MP2": 0.585, "CCSD(T)": 0.585}, {"member": "Mn", "r²SCAN": 0.59, "LDA": 0.588, "PBE0": 0.59, "ωB97M-V": 0.59, "Hartree–Fock": 0.591, "MP2": 0.59, "CCSD(T)": 0.59}, {"member": "Fe", "r²SCAN": 0.594, "LDA": 0.592, "PBE0": 0.593, "ωB97M-V": 0.594, "Hartree–Fock": 0.595, "MP2": 0.594, "CCSD(T)": 0.594}, {"member": "Co", "r²SCAN": 0.597, "LDA": 0.596, "PBE0": 0.597, "ωB97M-V": 0.597, "Hartree–Fock": 0.599, "MP2": 0.598, "CCSD(T)": 0.598}, {"member": "Ni", "r²SCAN": 0.601, "LDA": 0.6, "PBE0": 0.601, "ωB97M-V": 0.601, "Hartree–Fock": 0.602, "MP2": 0.601, "CCSD(T)": 0.601}, {"member": "Cu", "r²SCAN": 0.604, "LDA": 0.603, "PBE0": 0.604, "ωB97M-V": 0.604, "Hartree–Fock": 0.605, "MP2": 0.605, "CCSD(T)": 0.604}, {"member": "Zn", "r²SCAN": 0.608, "LDA": 0.607, "PBE0": 0.608, "ωB97M-V": 0.608, "Hartree–Fock": 0.609}, {"member": "Ga", "r²SCAN": 0.612, "LDA": 0.611, "PBE0": 0.612, "ωB97M-V": 0.612, "Hartree–Fock": 0.613, "MP2": 0.612, "CCSD(T)": 0.612}, {"member": "Ge", "r²SCAN": 0.616, "LDA": 0.615, "PBE0": 0.615, "ωB97M-V": 0.616, "Hartree–Fock": 0.616, "MP2": 0.615, "CCSD(T)": 0.616}, {"member": "As", "r²SCAN": 0.619, "LDA": 0.618, "PBE0": 0.619, "ωB97M-V": 0.62, "Hartree–Fock": 0.62, "MP2": 0.619, "CCSD(T)": 0.62}, {"member": "Se", "r²SCAN": 0.624, "LDA": 0.623, "PBE0": 0.624, "ωB97M-V": 0.624, "Hartree–Fock": 0.625, "MP2": 0.624, "CCSD(T)": 0.624}, {"member": "Br", "r²SCAN": 0.63, "LDA": 0.628, "PBE0": 0.629, "ωB97M-V": 0.63, "Hartree–Fock": 0.631, "MP2": 0.629, "CCSD(T)": 0.63}, {"member": "Kr", "r²SCAN": 0.637, "LDA": 0.635, "PBE0": 0.636, "ωB97M-V": 0.637, "Hartree–Fock": 0.637, "MP2": 0.636, "CCSD(T)": 0.637}, {"member": "Rb", "r²SCAN": 0.642, "LDA": 0.641, "PBE0": 0.642, "ωB97M-V": 0.642, "Hartree–Fock": 0.643, "MP2": 0.642, "CCSD(T)": 0.642}, {"member": "Sr", "r²SCAN": 0.647, "LDA": 0.646, "PBE0": 0.647, "ωB97M-V": 0.648, "Hartree–Fock": 0.649, "MP2": 0.648, "CCSD(T)": 0.648}, {"member": "Y", "r²SCAN": 0.652, "LDA": 0.65, "PBE0": 0.652, "ωB97M-V": 0.652, "Hartree–Fock": 0.653, "MP2": 0.652, "CCSD(T)": 0.652}, {"member": "Zr", "r²SCAN": 0.656, "LDA": 0.655, "PBE0": 0.656, "ωB97M-V": 0.656, "Hartree–Fock": 0.658, "MP2": 0.656, "CCSD(T)": 0.657}, {"member": "Nb", "r²SCAN": 0.661, "LDA": 0.659, "PBE0": 0.661, "ωB97M-V": 0.661, "Hartree–Fock": 0.663, "MP2": 0.661, "CCSD(T)": 0.661}, {"member": "Mo", "r²SCAN": 0.666, "LDA": 0.664, "PBE0": 0.666, "ωB97M-V": 0.666, "Hartree–Fock": 0.667, "MP2": 0.666, "CCSD(T)": 0.666}, {"member": "Tc", "r²SCAN": 0.67, "LDA": 0.669, "PBE0": 0.67, "ωB97M-V": 0.67, "Hartree–Fock": 0.672, "MP2": 0.67, "CCSD(T)": 0.671}, {"member": "Ru", "r²SCAN": 0.675, "LDA": 0.673, "PBE0": 0.674, "ωB97M-V": 0.675, "Hartree–Fock": 0.676, "MP2": 0.675, "CCSD(T)": 0.675}, {"member": "Rh", "r²SCAN": 0.679, "LDA": 0.678, "PBE0": 0.679, "ωB97M-V": 0.679, "Hartree–Fock": 0.68, "MP2": 0.679, "CCSD(T)": 0.68}, {"member": "Pd", "r²SCAN": 0.684, "LDA": 0.683, "PBE0": 0.684, "ωB97M-V": 0.684, "Hartree–Fock": 0.685, "MP2": 0.685, "CCSD(T)": 0.685}, {"member": "Ag", "r²SCAN": 0.689, "LDA": 0.688, "PBE0": 0.689, "ωB97M-V": 0.689, "Hartree–Fock": 0.69, "MP2": 0.69, "CCSD(T)": 0.69}, {"member": "Cd", "r²SCAN": 0.694, "LDA": 0.693, "PBE0": 0.694, "ωB97M-V": 0.694, "Hartree–Fock": 0.695, "MP2": 0.694, "CCSD(T)": 0.695}, {"member": "In", "r²SCAN": 0.698, "LDA": 0.696, "PBE0": 0.697, "ωB97M-V": 0.698, "Hartree–Fock": 0.699, "MP2": 0.698, "CCSD(T)": 0.698}, {"member": "Sn", "r²SCAN": 0.701, "LDA": 0.699, "PBE0": 0.7, "ωB97M-V": 0.701, "Hartree–Fock": 0.702}, {"member": "Sb", "r²SCAN": 0.703, "LDA": 0.701, "PBE0": 0.703, "ωB97M-V": 0.703, "Hartree–Fock": 0.705, "MP2": 0.703, "CCSD(T)": 0.704}, {"member": "Te", "r²SCAN": 0.705, "LDA": 0.703, "PBE0": 0.705, "ωB97M-V": 0.705, "Hartree–Fock": 0.707, "MP2": 0.706, "CCSD(T)": 0.706}, {"member": "I", "r²SCAN": 0.708, "LDA": 0.706, "PBE0": 0.707, "ωB97M-V": 0.708, "Hartree–Fock": 0.71, "MP2": 0.708, "CCSD(T)": 0.708}, {"member": "Xe", "r²SCAN": 0.711, "LDA": 0.709, "PBE0": 0.71, "ωB97M-V": 0.711, "Hartree–Fock": 0.713, "MP2": 0.711, "CCSD(T)": 0.711}, {"member": "Cs", "r²SCAN": 0.711, "LDA": 0.709, "PBE0": 0.711, "ωB97M-V": 0.712, "Hartree–Fock": 0.714, "MP2": 0.712, "CCSD(T)": 0.712}, {"member": "Ba", "r²SCAN": 0.711, "LDA": 0.709, "PBE0": 0.711, "ωB97M-V": 0.711, "Hartree–Fock": 0.714, "MP2": 0.712, "CCSD(T)": 0.712}, {"member": "La", "r²SCAN": 0.708, "LDA": 0.707, "PBE0": 0.708, "ωB97M-V": 0.709, "Hartree–Fock": 0.712, "MP2": 0.709, "CCSD(T)": 0.71}, {"member": "Lu", "r²SCAN": 0.696, "LDA": 0.695, "PBE0": 0.696, "ωB97M-V": 0.696, "Hartree–Fock": 0.696}, {"member": "Hf", "r²SCAN": 0.699, "LDA": 0.698, "PBE0": 0.699, "ωB97M-V": 0.699, "Hartree–Fock": 0.699}, {"member": "Ta", "r²SCAN": 0.702, "LDA": 0.701, "PBE0": 0.702, "ωB97M-V": 0.702, "Hartree–Fock": 0.703, "MP2": 0.701, "CCSD(T)": 0.702}, {"member": "W", "r²SCAN": 0.706, "LDA": 0.705, "PBE0": 0.706, "ωB97M-V": 0.706, "Hartree–Fock": 0.707, "MP2": 0.705, "CCSD(T)": 0.706}, {"member": "Re", "r²SCAN": 0.71, "LDA": 0.709, "PBE0": 0.71, "ωB97M-V": 0.71, "Hartree–Fock": 0.711, "MP2": 0.71, "CCSD(T)": 0.71}, {"member": "Os", "r²SCAN": 0.714, "LDA": 0.713, "PBE0": 0.714, "ωB97M-V": 0.714, "Hartree–Fock": 0.715, "MP2": 0.714, "CCSD(T)": 0.714}, {"member": "Ir", "r²SCAN": 0.719, "LDA": 0.718, "PBE0": 0.719, "ωB97M-V": 0.719, "Hartree–Fock": 0.72, "MP2": 0.718, "CCSD(T)": 0.719}, {"member": "Pt", "r²SCAN": 0.724, "LDA": 0.723, "PBE0": 0.724, "ωB97M-V": 0.724, "Hartree–Fock": 0.725, "MP2": 0.724, "CCSD(T)": 0.725}, {"member": "Au", "r²SCAN": 0.73, "LDA": 0.728, "PBE0": 0.729, "ωB97M-V": 0.73, "Hartree–Fock": 0.731}, {"member": "Hg", "r²SCAN": 0.735, "LDA": 0.734, "PBE0": 0.735, "ωB97M-V": 0.735, "Hartree–Fock": 0.736}, {"member": "Tl", "r²SCAN": 0.74, "LDA": 0.738, "PBE0": 0.739, "ωB97M-V": 0.739, "Hartree–Fock": 0.741}, {"member": "Bi", "r²SCAN": 0.747, "LDA": 0.745, "PBE0": 0.747, "ωB97M-V": 0.747, "Hartree–Fock": 0.749, "MP2": 0.747, "CCSD(T)": 0.747}], "agreement": {"margin": 0.005, "all methods but Hartree–Fock": {"on_each_member's_sign": {"agree": 69, "disagree": 0}, "on_each_pair's_order": {"agree": 2257, "disagree": 0, "too_close_to_tell": 89}}, "all methods": {"on_each_member's_sign": {"agree": 69, "disagree": 0}, "on_each_pair's_order": {"agree": 2256, "disagree": 0, "too_close_to_tell": 90}}, "LDA against r²SCAN": {"on_each_member's_sign": {"agree": 69, "disagree": 0}, "on_each_pair's_order": {"agree": 2259, "disagree": 0, "too_close_to_tell": 87}, "mean_difference": -0.00135, "mean_absolute_difference_as_percent_of_the_mean_size": 0.2, "mean_absolute_difference_in_changes_between_members_as_percent_of_their_mean_size": 0.5}, "PBE0 against r²SCAN": {"on_each_member's_sign": {"agree": 69, "disagree": 0}, "on_each_pair's_order": {"agree": 2259, "disagree": 0, "too_close_to_tell": 87}, "mean_difference": -0.000261, "mean_absolute_difference_as_percent_of_the_mean_size": 0.0, "mean_absolute_difference_in_changes_between_members_as_percent_of_their_mean_size": 0.3}, "ωB97M-V against r²SCAN": {"on_each_member's_sign": {"agree": 69, "disagree": 0}, "on_each_pair's_order": {"agree": 2262, "disagree": 0, "too_close_to_tell": 84}, "mean_difference": 4.35e-05, "mean_absolute_difference_as_percent_of_the_mean_size": 0.0, "mean_absolute_difference_in_changes_between_members_as_percent_of_their_mean_size": 0.1}, "MP2 against r²SCAN": {"on_each_member's_sign": {"agree": 62, "disagree": 0}, "on_each_pair's_order": {"agree": 1823, "disagree": 0, "too_close_to_tell": 68}, "mean_difference": 1.61e-05, "mean_absolute_difference_as_percent_of_the_mean_size": 0.1, "mean_absolute_difference_in_changes_between_members_as_percent_of_their_mean_size": 0.4}, "CCSD(T) against r²SCAN": {"on_each_member's_sign": {"agree": 62, "disagree": 0}, "on_each_pair's_order": {"agree": 1824, "disagree": 0, "too_close_to_tell": 67}, "mean_difference": 0.000339, "mean_absolute_difference_as_percent_of_the_mean_size": 0.1, "mean_absolute_difference_in_changes_between_members_as_percent_of_their_mean_size": 0.4}, "Hartree–Fock against r²SCAN": {"on_each_member's_sign": {"agree": 69, "disagree": 0}, "on_each_pair's_order": {"agree": 2261, "disagree": 0, "too_close_to_tell": 85}, "mean_difference": 0.00117, "mean_absolute_difference_as_percent_of_the_mean_size": 0.2, "mean_absolute_difference_in_changes_between_members_as_percent_of_their_mean_size": 0.6}}}]}